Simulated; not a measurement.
{"subject": "A step of wet etching: the W–O bond of WO₂(OH)–OWO₂OH, attacked in water by HF, with 1 further water molecule", "context": "The cluster is a free molecule that stands for one site of WO₃, as on the metal in an oxidising bath, with no lattice to hold it. A metal starts with at most four neighbours here, fewer than it has in many solids, and so may react far more easily than its film. Its levels include its uptake of water, which is taken to be fast, so they aren't like for like with a nonmetal's. It can take up only the case's own few waters, which it shares with any second metal, so it may still have too few. The etchant is met in dilute HF. Clusters and etchants are crossed systematically, so this needn't be a workable etch, and one step's rate isn't a film's etch rate.", "cluster_smiles": "[O]=[W](=[O])([OH])[O:2][W:1](=[O])(=[O])[OH]", "etchant_smiles": "[FH:3]", "numbered_atoms": "1 is the centre, 2 leaves it, and 3 or an atom like it attacks. Protons on N, O, S and halogens are free to move, so the names are of the starting forms.", "total_charge": 0, "method": {"search": "A learned potential (OrbMol-v2), with a correction for the solvent that we fitted to DFT, searched at random for the complexes, intermediates and saddles, with protons passing directly or by way of the other molecules. It kept only paths on which the named etchant breaks the named bond, though a water may bind the centre too, and which leave the cluster's other bonds whole. So an attack by another of the molecules, on another bond or on a capping group may be faster. It also left out structures with a further bridge to a metal, which can be much lower. Most of that search ran on a quicker network that we taught to copy the potential, which then refined the lowest. A second search tried more of the waters on each metal, and other ways of sharing them and their protons, at the minima and saddles of the likelier paths, and a third did so again at those that then seemed to decide the barrier. DFT converged those that seemed clearly lower, and ωB97M-V chose among them. B3LYP-D4 binds each of a metal's ligands about 10 kJ/mol more weakly than ωB97M-V. That, and its liking for H₃O⁺, were then allowed for in choosing those forms, the paths and the side wells. All structures are closed shells, so no path by way of radicals, or of the solid's own electrons and holes, was searched.", "structures_and_vibrations": "B3LYP-D4 in PySCF, in a C-PCM continuum of water with SMD's radii (but at least 2 Å for metals), then converged the lowest candidates, followed each saddle downhill to both its ends by relaxations in short steps, and gave the vibrations, by differences of its forces. Its basis is def2-SVP on H to F, and def2-TZVP on heavier atoms without the main groups' f functions, with diffuse functions on N, chalcogens and halogens. Every structure, vibration and energy here is from DFT or beyond. ", "energies": "Final energies are single points by PySCF, in the def2-TZVPD basis with density fitting, in SMD's continuum of water at 25 °C, with SMD18's radii for Br and I and at least 2 Å for each metal. Elements past Kr have def2's scalar-relativistic core potentials, and there is no other relativity, no spin–orbit coupling and no counterpoise correction. The second continuum is C-PCM, with 1.2 times the van der Waals radii (1.32 Å for H, and at least 2.4 Å for metals) and no surface tensions. The values in a vacuum are on the same structures. There most ions with two or more negative charges don't bind their last electrons, which only the basis holds in. CCSD(T) is a composite estimate of its basis limit in a vacuum, with ωB97M-V's solvation energy added: Hartree–Fock in quadruple zeta, MP2's correlation extrapolated from triple and quadruple zeta (both by PySCF), and Psi4's DLPNO-CCSD(T) less its local MP2 in triple zeta, with its normal cut-offs, but for a tight one on pairs and looser ones on triples. The bases are jun-cc-pV(n+d)Z for H, B to F and Al to Cl, cc-pwCVnZ for the d block, and aug-cc-pwCVnZ less its highest diffuse shell for the heavier p block, with core potentials from Cu on. The d block's outer cores and the heavier p block's d shells are correlated, and other cores are frozen. On 14 small reactions of ours, the local approximation was 0.014 eV (0.6% of their mean size) from canonical CCSD(T) on average, and at most 0.04 eV (3%), and bound every complex a little too weakly.", "charges_and_bond_orders": "Charges, Wiberg's bond orders (both in intrinsic atomic orbitals) and frontier levels are ωB97M-V's in SMD. Atoms are numbered by their lines in that point's own structure, and angles are in degrees.", "free_energies": "A free energy adds to each method's energy the zero-point and thermal terms of a rigid rotor and harmonic oscillator, with Grimme's free-rotor entropy for soft modes, at 1 mol/L. Each state is the lowest arrangement that was found for it, with no symmetry number or entropy of conformers, so values are for one bond. Changes of conformer and of hydrogen bonds, the moves of protons away from an intermediate's centre or within the reactants' and products' complexes, and a metal's uptake of water are all taken to be fast.", "barriers_and_rates": "The barrier is the largest rise in free energy along the path, from the separate reactants, their complex, or any intermediate that is reached before that rise's top. B3LYP-D4, with estimated thermal terms, judges which minima off the path are so reached. But where such a minimum seemed deep enough to raise the barrier, and its way in lay within about 30 kJ/mol of that top, ωB97M-V at 25 °C settles it for all methods. Every method's barrier is along the path that is lowest by ωB97M-V, which needn't be its own lowest. Rates are Eyring's, with no tunnelling or recrossing. The continuum is that of pure water at 25 °C at every temperature, which is a rough stand-in for a hot or concentrated bath, and its own entropy is counted in the energy. Bringing molecules together costs a gas's entropy here, so a barrier from the separate reactants probably grows too fast with temperature, by roughly 15 kJ/mol in 100 K, and these rates give no reliable activation energy."}, "known_errors": "These calculations missed their check against measurements, in every method. On 31 measured rates of molecules in water, ωB97M-V's barriers are 13 kJ/mol (17%) off on average, which is over a hundredfold in rate. It orders 49 of 53 clearly different pairs of molecules' rates rightly, but its differences are about as far off as the measured ones are large. Against 19 etch rates of Si, Ge and their compounds, each taken as one site's barrier, it's 27 kJ/mol (30%) off, and orders only 16 of 21 clear pairs rightly, so it doesn't predict selectivities. Its 22 activation energies are 30 kJ/mol (51%) too low on average. No molecule tested an oxidation, fluoride's attack on Si, or any bond of Si or Ge but Si–O, and nothing tested HfO₂, ZrO₂, a low-k film or any III–V compound but AlN. For metals, ωB97M-V's barriers are 15 kJ/mol (29%) too low on average for eight exchanges on dissolved Al and Ga. Against nine etch rates of metals' oxides they are 44 (54%) too low, and order only 8 of 14 clear pairs rightly. In our own tests, three new searches in place of the one, with an earlier and less thorough way of following them up, moved 102 barriers by 4 kJ/mol (6%) on average, 13 of them by over 10, and by at most 26. Converging and vibrating the structures again in a triple-zeta basis on every atom moved 21 smaller cases' barriers by 1.2 kJ/mol (1.4%) on average, and by at most 4. The forces leave out the grid's response. Adding it, on a finer grid, moved 34 structures' free energies by 0.3 kJ/mol on average (0.4% of a typical barrier), and by at most 3.", "separate_reactants": {"about": "The zero of every level is the cluster alone at 1 mol/L, and the etchant together with its waters at 1 mol/L, each in the continuum. Its metal has taken up no more water there, so the other levels include any that it then binds.", "cluster": {"centre": "W6", "centre's_charge": 2.16, "centre's_neighbours": [{"atoms": "W6–O5", "group": "O(W), which leaves", "length_ang": 1.892, "bond_order": 0.8, "charge": -0.81, "hydrogen_bonds_accepted": 0}, {"atoms": "W6–O7", "group": "OH", "length_ang": 1.877, "bond_order": 0.91, "charge": -0.78, "hydrogen_bonds_accepted": 0, "angle_from_the_leaving_atom": 113}, {"atoms": "W6–O8", "group": "O", "length_ang": 1.726, "bond_order": 1.68, "charge": -0.71, "hydrogen_bonds_accepted": 0, "angle_from_the_leaving_atom": 110}, {"atoms": "W6–O9", "group": "O", "length_ang": 1.725, "bond_order": 1.69, "charge": -0.71, "hydrogen_bonds_accepted": 0, "angle_from_the_leaving_atom": 109}], "highest_filled_eV": -11.31, "lowest_empty_eV": 0.129, "imaginary_modes_counted_as_real_per_cm": ["20i"]}, "etchant_with_its_waters": {"molecules": "HF + H₂O", "highest_filled_eV": -12.33}}, "mechanism": "binding first: the metal takes a new group, beside its waters or in place of one, and the bond breaks afterwards", "lowest_path_found": [{"point": "the reactants' complex", "molecules": "W₂H₂O₇ + HF + H₂O", "free_energy_at_25_C_kJ_per_mol": {"ωB97M-V": 16.0, "PBE0-D3(BJ)": 8.4, "r²SCAN-D4": 5.5, "LC-ωPBE-D3(BJ)": 16.0, "ωB97M-V in C-PCM": 26.6}, "energy_without_thermal_terms_by_ωB97M-V_kJ_per_mol": -34.9, "centre": "W6", "centre's_charge": 2.16, "centre's_neighbours": [{"atoms": "W6–O5", "group": "O(W), which leaves", "length_ang": 1.901, "bond_order": 0.78, "charge": -0.81, "hydrogen_bonds_accepted": 0}, {"atoms": "W6–O7", "group": "O", "length_ang": 1.732, "bond_order": 1.63, "charge": -0.72, "hydrogen_bonds_accepted": 1, "angle_from_the_leaving_atom": 109}, {"atoms": "W6–O8", "group": "O", "length_ang": 1.727, "bond_order": 1.69, "charge": -0.7, "hydrogen_bonds_accepted": 0, "angle_from_the_leaving_atom": 109}, {"atoms": "W6–O9", "group": "OH", "length_ang": 1.861, "bond_order": 0.97, "charge": -0.77, "hydrogen_bonds_accepted": 0, "angle_from_the_leaving_atom": 113}]}, {"point": "saddle 1", "what": "Between the two ends of its descents, W6–F10 forms and H16 moves from F10 to O1.", "unstable_mode_per_cm": "257i", "that_mode_mostly_changes": ["O1–H16", "F10–H16"], "free_energy_at_25_C_kJ_per_mol": {"ωB97M-V": 21.2, "PBE0-D3(BJ)": 25.9, "r²SCAN-D4": 7.1, "LC-ωPBE-D3(BJ)": 22.4, "ωB97M-V in C-PCM": 0.8}, "energy_without_thermal_terms_by_ωB97M-V_kJ_per_mol": -27.6, "centre": "W6", "centre's_charge": 2.11, "centre's_neighbours": [{"atoms": "W6–O5", "group": "O(W), which leaves", "length_ang": 1.916, "bond_order": 0.74, "charge": -0.81, "hydrogen_bonds_accepted": 0}, {"atoms": "W6–O7", "group": "O", "length_ang": 1.728, "bond_order": 1.67, "charge": -0.72, "hydrogen_bonds_accepted": 0, "angle_from_the_leaving_atom": 111}, {"atoms": "W6–O8", "group": "O", "length_ang": 1.727, "bond_order": 1.7, "charge": -0.69, "hydrogen_bonds_accepted": 0, "angle_from_the_leaving_atom": 100}, {"atoms": "W6–O9", "group": "OH", "length_ang": 1.904, "bond_order": 0.85, "charge": -0.81, "hydrogen_bonds_accepted": 0, "angle_from_the_leaving_atom": 127}, {"atoms": "W6–F10", "group": "FH", "length_ang": 2.345, "bond_order": 0.17, "charge": -0.56, "hydrogen_bonds_accepted": 0, "angle_from_the_leaving_atom": 78}], "other_changing_bonds": [{"atoms": "O1–H16", "length_ang": 1.236, "bond_order": 0.38}, {"atoms": "F10–H16", "length_ang": 1.114, "bond_order": 0.42}]}, {"point": "intermediate 1", "what": "an intermediate with the bond whole, and a new group other than water on the metal", "molecules": "W₂H₅O₈F", "free_energy_at_25_C_kJ_per_mol": {"ωB97M-V": -38.0, "PBE0-D3(BJ)": -25.3, "r²SCAN-D4": -40.3, "LC-ωPBE-D3(BJ)": -36.1, "ωB97M-V in C-PCM": -46.9}, "energy_without_thermal_terms_by_ωB97M-V_kJ_per_mol": -100.6, "centre": "W6", "centre's_charge": 2.1, "centre's_neighbours": [{"atoms": "W6–O5", "group": "O(W), which leaves", "length_ang": 1.959, "bond_order": 0.66, "charge": -0.81, "hydrogen_bonds_accepted": 0}, {"atoms": "W6–O7", "group": "O", "length_ang": 1.727, "bond_order": 1.71, "charge": -0.68, "hydrogen_bonds_accepted": 0, "angle_from_the_leaving_atom": 99}, {"atoms": "W6–O8", "group": "O", "length_ang": 1.727, "bond_order": 1.71, "charge": -0.68, "hydrogen_bonds_accepted": 0, "angle_from_the_leaving_atom": 97}, {"atoms": "W6–O9", "group": "OH₂", "length_ang": 2.322, "bond_order": 0.22, "charge": -0.74, "hydrogen_bonds_accepted": 0, "angle_from_the_leaving_atom": 83}, {"atoms": "W6–F10", "group": "F", "length_ang": 1.918, "bond_order": 0.62, "charge": -0.55, "hydrogen_bonds_accepted": 0, "angle_from_the_leaving_atom": 153}, {"atoms": "W6–O11", "group": "OH₂", "length_ang": 2.317, "bond_order": 0.22, "charge": -0.72, "hydrogen_bonds_accepted": 0, "angle_from_the_leaving_atom": 81}]}, {"point": "saddle 2", "what": "Between the two ends of its descents, W6–O5 breaks.", "unstable_mode_per_cm": "23, which isn't imaginary", "that_mode_mostly_changes": ["O5–W6"], "free_energy_at_25_C_kJ_per_mol": {"ωB97M-V": 12.1, "PBE0-D3(BJ)": 22.6, "r²SCAN-D4": 8.2, "LC-ωPBE-D3(BJ)": 15.6, "ωB97M-V in C-PCM": 2.5}, "energy_without_thermal_terms_by_ωB97M-V_kJ_per_mol": -51.0, "centre": "W6", "centre's_charge": 2.14, "centre's_neighbours": [{"atoms": "W6–O5", "group": "O(W), which leaves", "length_ang": 3.129, "bond_order": 0.04, "charge": -0.74, "hydrogen_bonds_accepted": 0}, {"atoms": "W6–O7", "group": "O", "length_ang": 1.716, "bond_order": 1.75, "charge": -0.66, "hydrogen_bonds_accepted": 0, "angle_from_the_leaving_atom": 174}, {"atoms": "W6–O8", "group": "O", "length_ang": 1.732, "bond_order": 1.67, "charge": -0.68, "hydrogen_bonds_accepted": 1, "angle_from_the_leaving_atom": 78}, {"atoms": "W6–O9", "group": "OH", "length_ang": 1.931, "bond_order": 0.77, "charge": -0.79, "hydrogen_bonds_accepted": 1, "angle_from_the_leaving_atom": 81}, {"atoms": "W6–F10", "group": "F", "length_ang": 1.918, "bond_order": 0.62, "charge": -0.55, "hydrogen_bonds_accepted": 0, "angle_from_the_leaving_atom": 73}, {"atoms": "W6–O11", "group": "OH₂", "length_ang": 2.233, "bond_order": 0.28, "charge": -0.71, "hydrogen_bonds_accepted": 0, "angle_from_the_leaving_atom": 71}]}, {"point": "the products' complex", "molecules": "WH₃O₄F + WH₂O₄", "free_energy_at_25_C_kJ_per_mol": {"ωB97M-V": 3.6, "PBE0-D3(BJ)": 6.0, "r²SCAN-D4": -5.0, "LC-ωPBE-D3(BJ)": 4.7, "ωB97M-V in C-PCM": -1.4}, "energy_without_thermal_terms_by_ωB97M-V_kJ_per_mol": -58.0, "centre": "W6", "centre's_charge": 2.19, "centre's_neighbours": [{"atoms": "W6–O5", "group": "OH(W), which leaves", "length_ang": 4.005, "bond_order": 0, "charge": -0.78, "hydrogen_bonds_accepted": 0}, {"atoms": "W6–O7", "group": "OH", "length_ang": 1.889, "bond_order": 0.9, "charge": -0.77, "hydrogen_bonds_accepted": 0}, {"atoms": "W6–O8", "group": "O", "length_ang": 1.735, "bond_order": 1.61, "charge": -0.69, "hydrogen_bonds_accepted": 1}, {"atoms": "W6–O9", "group": "O", "length_ang": 1.733, "bond_order": 1.64, "charge": -0.68, "hydrogen_bonds_accepted": 1}, {"atoms": "W6–F10", "group": "F", "length_ang": 1.925, "bond_order": 0.6, "charge": -0.56, "hydrogen_bonds_accepted": 0}, {"atoms": "W6–O11", "group": "OH₂", "length_ang": 2.195, "bond_order": 0.33, "charge": -0.71, "hydrogen_bonds_accepted": 0}]}], "barrier": {"at_25_C_kJ_per_mol": {"ωB97M-V": 50.0, "PBE0-D3(BJ)": 47.9, "r²SCAN-D4": 48.5, "LC-ωPBE-D3(BJ)": 51.7, "ωB97M-V in C-PCM": 49.4}, "range_over_the_methods_kJ_per_mol": 3.8, "that_range_as_percent_of_ωB97M-V's_barrier": 8, "by_ωB97M-V_it_runs": "from intermediate 1 to saddle 2", "its_parts_by_ωB97M-V_kJ_per_mol": {"energy_in_a_vacuum": 40.4, "the_continuum": 9.2, "zero_point_energy": -2.2, "thermal_enthalpy": -3.0, "minus_T_times_entropy": 5.7}, "the_same_rise_by_the_structures'_B3LYP-D4_kJ_per_mol": 50.0}, "rates": [{"celsius": 25, "barrier_by_ωB97M-V_kJ_per_mol": 50.0, "log10_of_the_rate_per_second_with_1_mol_per_L_of_etchant": {"ωB97M-V": 4.0, "PBE0-D3(BJ)": 4.4, "r²SCAN-D4": 4.3, "LC-ωPBE-D3(BJ)": 3.7, "ωB97M-V in C-PCM": 4.1}}, {"celsius": 80, "barrier_by_ωB97M-V_kJ_per_mol": 51.2, "log10_of_the_rate_per_second_with_1_mol_per_L_of_etchant": {"ωB97M-V": 5.3, "PBE0-D3(BJ)": 5.6, "r²SCAN-D4": 5.5, "LC-ωPBE-D3(BJ)": 5.0, "ωB97M-V in C-PCM": 5.4}}], "net_reaction": {"about": "That bond's reaction with the neutral reagent, between separate molecules in the continuum with no explicit water, each at 1 mol/L but for water, which is pure. Against eight measured equilibria, ωB97M-V's net reactions are 28 kJ/mol (109%) too favourable for the four in which HF replaces a borate's OH, and 6 (47%) off on average for the rest. Against the NBS tables (Wagman et al., J. Phys. Chem. Ref. Data 11, Suppl. 2, 1982), ωB97M-V in SMD hydrates a lone HF 14 kJ/mol (43%) too weakly, and a water 4 kJ/mol (16%) too strongly, which by itself makes the side with HF too high.", "smiles": "F + [O]=[W](=[O])([OH])[O][W](=[O])(=[O])[OH] >> [O]=[W](=[O])([OH])[F] + [O]=[W](=[O])([OH])[OH]", "free_energy_at_25_C_kJ_per_mol": {"ωB97M-V": -12.1, "PBE0-D3(BJ)": -7.8, "r²SCAN-D4": -14.9, "LC-ωPBE-D3(BJ)": -10.4, "CCSD(T)": 1.3, "ωB97M-V in C-PCM": -11.5}, "energy_without_thermal_terms_by_ωB97M-V_kJ_per_mol": -3.3}, "other_saddles_or_held_points": {"about": "These are the structures' own B3LYP-D4 energies, with no thermal terms, above the reactants' complex. None is on the paths above.", "list": [{"between": ["intermediate 1", "an intermediate with the bond whole, and a new group other than water on the metal"], "is_a_saddle": true, "energy_kJ_per_mol": 13.3, "changing_bonds_ang": ["W–F 2.32", "F–H 1.12", "O–H 1.24"]}, {"between": ["the reactants' complex", "an intermediate with the bond whole, and a new group other than water on the metal"], "is_a_saddle": true, "energy_kJ_per_mol": 14.4, "changing_bonds_ang": ["W–F 2.72"]}, {"between": ["the products' complex", "an intermediate with the bond whole, and a new group other than water on the metal"], "is_a_saddle": true, "energy_kJ_per_mol": 14.5, "changing_bonds_ang": ["O–W 3.28"]}, {"between": ["intermediate 1", "an intermediate with the bond whole, and a new group other than water on the metal"], "is_a_saddle": true, "energy_kJ_per_mol": 16.5, "changing_bonds_ang": ["O–H 1.23", "O–H 1.18"]}]}, "starts_in_the_search": 10076, "doubts": ["Some of these results are doubtful; see the notes after them."], "series": ["MO₂(OH)–OMO₂OH, in which what changes is the element M", "WO₂(OH)–OWO₂OH with each etchant"], "structures_ang": {"the separate cluster": ["O -0.228 2.588 -0.839", "W -0.956 1.049 -1.123", "O -0.570 0.574 -2.736", "O -2.811 1.260 -0.918", "O -0.239 -0.227 0.076", "W 1.154 -0.671 1.278", "O 2.332 -1.953 0.576", "O 2.083 0.738 1.639", "O 0.449 -1.233 2.748", "H -3.438 0.774 -1.482", "H 2.223 -2.899 0.780"], "the reactants' complex": ["O 1.205 -1.695 -0.273", "W 2.090 -0.259 -0.684", "O 2.707 -0.462 -2.278", "O 3.487 -0.085 0.551", "O 0.933 1.234 -0.675", "W -0.772 1.790 -0.045", "O -0.958 1.286 1.602", "O -0.870 3.513 -0.100", "O -2.168 1.103 -1.067", "F -2.891 -1.326 -0.375", "O -1.137 -1.597 1.228", "H 4.376 0.208 0.281", "H -2.523 0.194 -0.852", "H -1.059 -0.706 1.627", "H -0.294 -1.716 0.732", "H -2.127 -1.481 0.328"], "saddle 1": ["O 0.271 -1.075 -1.906", "W 1.348 -0.344 -0.681", "O 2.356 0.721 -1.570", "O 2.231 -1.907 -0.104", "O -0.076 0.537 0.191", "W -1.943 0.912 0.402", "O -2.458 2.107 -0.736", "O -1.916 1.738 1.919", "O -3.334 -0.321 0.811", "F -1.961 -0.570 -1.414", "O 2.433 0.436 1.173", "H 3.149 -1.888 0.220", "H -3.680 -0.866 0.084", "H 2.336 1.393 1.322", "H 2.183 0.011 2.012", "H -0.937 -0.883 -1.723"], "intermediate 1": ["O 1.740 2.311 -2.085", "W 0.801 0.928 -1.647", "O 1.862 -0.443 -1.495", "O -0.492 0.522 -2.953", "O 0.048 1.206 0.024", "W -0.554 0.354 1.682", "O 0.529 1.129 2.781", "O -2.032 1.231 1.856", "O 1.083 -1.200 1.136", "F -1.008 -1.163 2.763", "O -1.582 -1.066 0.168", "H -0.796 1.187 -3.595", "H 1.785 -1.286 1.802", "H 1.531 -1.095 0.268", "H -1.148 -1.922 0.006", "H -1.769 -0.694 -0.711"], "saddle 2": ["O -1.554 0.045 1.955", "W -2.236 -0.817 0.440", "O -3.964 -0.701 0.428", "O -1.735 -2.634 0.397", "O -1.573 -0.025 -0.954", "W 1.513 -0.162 -0.458", "O 3.226 -0.170 -0.352", "O 1.009 -1.774 -0.074", "O 0.962 0.646 1.207", "F 1.231 -0.268 -2.353", "O 0.984 1.900 -1.133", "H -0.785 -2.761 0.182", "H 1.328 1.505 1.477", "H -0.610 0.353 1.840", "H 1.044 2.680 -0.557", "H 1.161 2.184 -2.046"], "the products' complex": ["O -1.500 3.586 1.688", "W -0.913 2.102 1.026", "O 0.311 2.438 -0.175", "O -0.159 1.069 2.392", "O -2.331 1.195 0.209", "W 0.488 -1.553 -0.530", "O 0.051 -3.340 -0.103", "O -1.058 -0.890 -0.951", "O 0.956 -1.009 1.048", "F 1.773 -2.152 -1.833", "O 1.318 0.284 -1.400", "H 0.333 0.271 2.055", "H -2.032 0.400 -0.312", "H -0.510 -3.873 -0.694", "H 0.985 1.126 -0.977", "H 2.287 0.347 -1.442"]}, "notes_on_the_results": {"doubts": ["For saddle 2: the surface is so flat that the vibrations don't confirm it as a saddle."]}, "run_times": ["search by a learned potential (OrbMol-v2) plus a model of solvation, 5 runs (5 to 16 atoms): 31 to 1,354 s each on 16 vCPUs (AMD EPYC, Intel Xeon).", "convergence of saddles, with the descents to their ends, by B3LYP-D4 in C-PCM water, in PySCF, 8 runs (16 atoms): 455 to 2,002 s each on 8 vCPUs (AMD EPYC, Intel Xeon).", "relaxation of the lowest candidates by B3LYP-D4 in C-PCM water, in PySCF, 5 runs (11 to 16 atoms): 242 to 675 s each on 8 vCPUs (AMD EPYC, Intel Xeon).", "vibrations by B3LYP-D4 in C-PCM water, in PySCF, 6 runs (11 to 16 atoms): 156 to 503 s each on 16 vCPUs (AMD EPYC, Intel Xeon).", "def2-TZVPD single points in PySCF, in four functionals in SMD water, and in ωB97M-V also in C-PCM and a vacuum, 17 runs (2 to 16 atoms): 11 to 1,003 s each on 4 vCPUs (AMD EPYC, Intel Xeon).", "search by a learned potential (OrbMol-v2) plus a model of solvation, 4 runs (2 to 7 atoms): 11 to 243 s each on 4 vCPUs (AMD EPYC).", "relaxation of the lowest candidates by B3LYP-D4 in C-PCM water, in PySCF, 4 runs (2 to 7 atoms): 12 to 78 s each on 4 vCPUs (AMD EPYC).", "vibrations by B3LYP-D4 in C-PCM water, in PySCF, 4 runs (2 to 7 atoms): 7 to 67 s each on 4 vCPUs (AMD EPYC)."]}